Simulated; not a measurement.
{"formula": "AsTe5", "space_group": "Cmmm", "property": "plasma frequency and Fermi velocity", "method": {"name": "r²SCAN+rVV10", "program": "The DFT code and BoltzTraP2 26.3.1", "known_error": "In our tests on 28 metals, its plasma frequencies missed the measured ones by 13% in the median and were mostly too high, most of all in the magnets Fe and FeSn, at 1.7 and 2.6 times the measured."}, "notes": ["BoltzTraP2 interpolated the bands from 10489 irreducible k-points. The sums over the Fermi surface are at 300 K, without spin–orbit coupling. The plasma frequency is Drude's, unscreened. All electrons are taken to have one mean free path λ, which isn't calculated. Correlations that make electrons heavier are left out."], "values": {"plasma_frequency_eV": 6.3, "rms_fermi_velocity_1e5_m_per_s": 9.37, "resistivity_times_mean_free_path_1e-16_ohm_m2": 13.6, "lowest_plasma_frequency_eV": 3.86, "highest_plasma_frequency_eV": 9.44, "resistivity_times_mean_free_path_along_best_axis_1e-16_ohm_m2": 7.56, "resistivity_times_mean_free_path_along_worst_axis_1e-16_ohm_m2": 23.6}, "structure": {"cell": {"a": 4.155, "b": 14.37, "c": 6.055}, "sites": [["As", "2a", 0, 0, 0], ["Te", "2d", 0, 0, 0.5], ["Te", "4i", 0, 0.3564, 0], ["Te", "4j", 0, 0.3315, 0.5]], "relaxed_in": "r²SCAN+rVV10", "starting_structure": "a calculated one from the Alexandria database"}, "ground_state": {"method": "r²SCAN+rVV10", "program": "dft", "energy_above_hull_meV_per_atom": 84, "magnetic_order": "none"}, "notes_on_the_results": {"notes": ["The plasma frequency is 9.44 eV along c, 3.90 along a and 3.86 along b, with a root mean square of 6.30. On their own k-mesh, these sums have 0.52 states per eV and atom at the Fermi level.", "The resistivity times λ is 7.56 × 10⁻¹⁶ Ω m² along c, 21.9 along a and 23.6 along b, with a harmonic mean of 13.6."]}, "run_times": {"this_property": ["r²SCAN+rVV10 single point with band energies, 8 runs (6 atoms, 240 k-points): from 15 s to 34 s (both of those: bands at 320 k-points) on 4 vCPUs, summing to 3.1 min.", "r²SCAN+rVV10 single point with band energies, 5 runs (6 atoms, 240 k-points): from 17 s (bands at 1,926 k-points) to 28 s (bands at 2,098 k-points) on 16 vCPUs, summing to 1.8 min.", "r²SCAN+rVV10 single point with band energies, 3 runs (6 atoms, 240 k-points): from 4 s (bands at 1,926 k-points) to 4 s (bands at 2,098 k-points) on one H100 GPU, summing to 12 s.", "BoltzTraP2, band interpolation and Boltzmann transport, 4 runs (6 atoms, 6 bands): from 14 s (509 irreducible k-points) to 27 s (1,384 irreducible k-points) on 4 vCPUs (AMD EPYC), summing to 76 s.", "BoltzTraP2, band interpolation and Boltzmann transport, 2 runs (6 atoms, 6 bands): 49 s (3,852 irreducible k-points) and 5.4 min (10,489 irreducible k-points) on 32 vCPUs (AMD EPYC).", "Together these used 4.1 vCPU-hours and 12 s of an H100."]}}